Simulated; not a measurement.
{"formula": "Ca8Al2Si", "space_group": "Immm", "property": "orbital make-up of the electronic states", "method": {"name": "r²SCAN, with Löwdin's projections of the states", "program": "our DFT code", "known_error": "In our tests on 61 crystals, our DFT code and VASP agreed within 0.05 eV on a centre and 1 point on a share nine times in ten, but another choice of orbitals often changes a share by 10 to 60% of itself, and typically moves a centre by 0.1 eV, or by 0.3 for an early metal's d and 0.7 for a metal's p."}, "notes": ["Our DFT code projects the states on free atoms' orbitals, made orthogonal by Löwdin's method, and our own script averages over energy, so counts and shares are approximate.", "A shell's centre is the mean energy of the middle 80% of its filled states, over all its element's atoms, and its marks are the means around their 10% and 90% points. Its count includes its share of the bonds, so a formally empty shell has one too.", "Energies are from the Fermi level, and states are counted down to −17 eV. A shell may have gaps between its marks, so its centre is a mean and needn't be a level. Weight in a distant band can pull a mark far out, and the centre too.", "Densities of states are of both spins, and are converged to about 5%, except beside narrow peaks and in dips. Those at the Fermi level are averaged over about 0.1 eV, so beside a steep edge they take in its tail.", "The rest of the states lies in shells that aren't named, such as most elements' outer s, or in no orbital, as between the atoms. Most metals' empty p shells aren't projected on, so their neighbours' counts and shares take in part of that weight.", "The empty d shell of Ca is projected on for the shares, and not for the counts.", "The d shell of Ca is wide enough to take in part of the neighbours' states, so its weight at the Fermi level can be too high."], "caution": "The crystal's structure or ground state is in some doubt; see the notes after the results.", "values": {"filled_shells": {"Al 3p": {"electrons_per_atom": 3.9, "centre_eV": -1.16, "lower_mark_eV": -2.4, "upper_mark_eV": -0.5}, "Si 3p": {"electrons_per_atom": 4.3, "centre_eV": -1.97, "lower_mark_eV": -2.9, "upper_mark_eV": -1.0}}, "states_at_the_fermi_level_per_eV_per_atom": 0.34, "mean_states_per_eV_per_atom_in_ranges_from_the_fermi_level": {"−1.5 to 0 eV": 0.65, "−0.3 to 0 eV": 0.35, "0 to 0.3 eV": 0.41, "0 to 1.5 eV": 0.86}, "shares_at_the_fermi_level_percent": {"Ca 3d": 68, "Al 3p": 6, "Si 3p": 2, "the rest": 24}, "states_at_the_fermi_level_per_eV_per_atom_of_its_element": {"Ca 3d": 0.32, "Al 3p": 0.11, "Si 3p": 0.087}}, "structure": {"cell": {"a": 5.418, "b": 7.36, "c": 16.936}, "sites": [["Ca", "4g", 0, 0.2518, 0], ["Ca", "4i", 0, 0, 0.1972], ["Ca", "8l", 0, 0.2367, 0.3657], ["Al", "4j", 0.5, 0, 0.3187], ["Si", "2b", 0, 0.5, 0.5]], "relaxed_in": "r²SCAN", "starting_structure": "a calculated one from the Alexandria database"}, "ground_state": {"method": "r²SCAN", "program": "our DFT code", "energy_above_hull_meV_per_atom": 82, "magnetic_order": "ferromagnetic", "kind_of_order_is_decided_in_this_method": false}, "notes_on_the_results": {"notes": ["Within 1.5 eV of the Fermi level the density of states, per eV and atom and averaged over about 0.1 eV, is highest (1.20) at −0.75 eV. It stays above half of that from −1.33 to −0.53 eV. Within 1.5 eV of the Fermi level it is lowest (0.34) at +0.05 eV.", "The remaining notes are on the crystal's structure and ground state.", "The magnetic order is undecided, since a rougher run with opposed spins, which are slight within the atomic spheres, ended near or below parallel spins and wasn't followed up. DFT often gives a metal weak moments that the real one lacks, so this one's may not be real."]}, "run_times": {"this_property": ["Our DFT code, r²SCAN single point with density of states, 6 runs (11 atoms, 13×13×13 k-mesh for the density of states, spin-polarised): from 2.2 min (7×7×7 k-mesh) to 4.0 min (11×11×11 k-mesh) on 16 vCPUs (AMD EPYC), summing to 18 min.", "Of these, the runs added for the analysis of the shells (methods run: r²SCAN) used 2.5 vCPU-hours.", "Of these, the runs added for the analysis of the Fermi level (methods run: r²SCAN) used 2.4 vCPU-hours.", "A calculation may also rest on runs that weren't added for it."]}}